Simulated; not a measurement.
{"material": "amorphous Si₉₁O₉ at 2.358 g/cm³", "family": "covalent amorphous films", "design": {"base": "Si", "second": "O", "second_percent": 9, "third": null, "third_percent": 0, "fourth": null, "fourth_percent": 0, "packing": 100}, "nominal_atomic_percent": {"O": 9.0, "Si": 91.0}, "method": "One cell of this glass, which learned potentials quenched from the melt and DFT then relaxed. One cell's values scatter about the glass's. Springs hindered gas molecules from forming while it was hot, and where there is Si they also hinder any O from bonding to C or H. The density is an input. So fast a quench leaves far more dangling bonds than a real film has, and the composition may really crystallise or unmix. VASP then calculated the cells in r²SCAN+rVV10 at one k-point, without spin. A cell counts as relaxed if no force is over 0.15 eV/Å. A learned potential proposes how the ions follow a strain or a field, and directions in which it slides are pinned. That can leave one cell's modulus a fifth too high. The moduli are Voigt's averages, an upper bound. Neighbours are counted within 0.4 Å of the sum of their covalent radii but not across four-membered rings, and their means are over the atoms other than hydrogen. The mean bond length averages each kind of bond's median, and leaves out bonds to hydrogen. The formation energy is from the elements' crystals and molecules, whose runs had their own cutoff and k-meshes, with no correction. The electrons' responses are plain r²SCAN's. The spectrum is of independent electrons on a finer mesh, with the empty bands raised by HSE06's shift. The index is at 633 nm, from ε∞ in a finite field, with that spectrum's dispersion. A defect's absorption can pull a cell's index below √ε∞.", "check_against_measurements": {"summary": "Against measurements on deposited films, at their measured densities, this method's mean error, and its root-mean-square error in a change, were: Young's modulus 15% high and 31% (9 cases, and 4 with no value); index 31% high and 76% (10 cases, and 7 with no value); dielectric constant κ 4% low and 23% (13 cases, and 1 with no value). Over amorphous materials of all sorts, they were 1% high and 2% for 50 bond lengths, and 1% high and 13% for 53 coordination numbers. The index did no better than predicting no change. No formation energy or thermal conductivity was compared.", "properties": {"Young's modulus": {"bar": "missed, with an error in a change of 31%, against a bar of 22% and 143% for predicting no change", "least_change_taken_as_resolved": "37%"}, "dielectric constant κ": {"bar": "missed, with an error in a change of 23%, against a bar of 15% and 40% for predicting no change", "least_change_taken_as_resolved": "27%"}, "mean bond length": {"bar": "missed, with an error in a change of 2.7% among films, against a bar of 2% and 22% for predicting no change", "least_change_taken_as_resolved": "4%"}, "mean coordination number": {"bar": "missed, with an error in a change of 13% (15% among films), against a bar of 10% and 69% for predicting no change", "least_change_taken_as_resolved": "17%"}}, "failed": {"refractive index": "an error in a change of 76%, against a bar of 3.5% and 18% for predicting no change"}}, "atoms_in_the_cell": {"O": 9, "Si": 91}, "density_g_per_cm3": 2.358, "youngs_modulus_gpa": 115.509, "mean_coordination": 3.78, "mean_bond_length_angstrom": 2.272, "formation_energy_ev_per_atom": -0.125, "pressure_gpa": 2.135, "bulk_modulus_gpa": 76.978, "shear_modulus_gpa": 46.207, "failures": [], "structure_from_the_learned_potential": {"cubic_cell_side_angstrom": 12.388, "positions_angstrom": {"O": [[11.658, 0.688, 6.064], [11.444, 2.262, 8.23], [11.332, 12.116, 8.574], [0.855, 10.606, 6.889], [1.265, 0.911, 7.644], [12.287, 9.471, 4.584], [9.857, 11.217, 5.714], [8.018, 9.613, 4.971], [9.503, 9.164, 7.267]], "Si": [[0.572, 4.42, 10.351], [5.591, 7.264, 6.909], [12.021, 0.866, 7.636], [7.14, 11.163, 7.67], [10.711, 12.015, 1.457], [1.783, 8.239, 11.093], [8.796, 0.985, 11.259], [5.366, 5.063, 11.215], [4.977, 0.351, 5.56], [0.832, 3.977, 6.357], [0.471, 3.55, 4.116], [9.032, 4.659, 12.162], [9.272, 4.224, 9.852], [9.126, 4.546, 4.118], [9.935, 0.98, 3.221], [10.845, 9.296, 10.274], [5.053, 5.86, 5.102], [10.964, 0.834, 11.838], [8.73, 10.22, 6.3], [2.558, 8.714, 2.673], [11.174, 7.649, 2.011], [8.47, 6.879, 12.294], [3.27, 3.735, 1.851], [7.216, 1.673, 0.442], [10.75, 3.178, 3.14], [10.15, 0.403, 5.497], [0.466, 11.139, 1.738], [3.561, 5.523, 0.251], [3.541, 10.236, 1.222], [1.474, 6.037, 11.809], [11.013, 4.109, 1.017], [4.631, 0.334, 10.185], [0.267, 9.189, 2.978], [2.038, 2.129, 0.463], [2.767, 6.38, 4.788], [0.445, 8.602, 9.279], [5.713, 8.786, 10.714], [2.107, 2.329, 7.313], [7.831, 7.083, 2.199], [3.776, 10.767, 8.844], [6.156, 1.79, 9.045], [11.475, 11.646, 10.18], [6.828, 3.893, 0.219], [9.035, 8.753, 8.819], [0.146, 5.906, 1.345], [5.366, 9.022, 0.579], [12.299, 2.793, 12.006], [7.474, 7.027, 8.417], [9.589, 6.866, 3.658], [6.803, 6.809, 10.652], [5.686, 0.038, 12.258], [2.826, 8.697, 4.94], [0.718, 9.211, 5.981], [8.786, 1.777, 6.842], [2.648, 1.405, 10.72], [9.307, 3.99, 6.374], [4.135, 7.296, 1.611], [5.448, 3.622, 5.583], [2.3, 2.227, 3.613], [3.609, 2.159, 5.532], [10.129, 8.527, 0.027], [1.376, 11.806, 10.412], [8.537, 2.017, 9.245], [5.652, 4.125, 2.206], [2.13, 0.48, 2.113], [1.678, 5.206, 3.011], [5.878, 3.779, 7.879], [5.997, 12.132, 3.582], [7.228, 9.277, 1.971], [4.974, 10.858, 6.905], [7.341, 10.139, 9.724], [4.406, 12.227, 1.849], [5.756, 6.303, 2.933], [6.641, 9.9, 4.09], [2.43, 3.304, 9.382], [7.641, 1.263, 2.79], [7.056, 3.283, 3.85], [7.743, 11.361, 11.626], [1.82, 6.032, 6.866], [1.666, 10.325, 12.217], [12.359, 7.327, 7.431], [9.021, 10.382, 0.917], [11.226, 5.446, 9.109], [6.683, 0.925, 6.994], [3.689, 6.755, 8.207], [7.95, 4.857, 8.044], [3.657, 8.567, 9.734], [5.007, 9.05, 5.559], [1.531, 10.483, 8.417], [4.264, 4.728, 9.211], [11.302, 3.791, 7.551]]}}, "structure_relaxed_by_dft": {"cubic_cell_side_angstrom": 12.388, "positions_angstrom": {"O": [[11.659, 0.647, 6.058], [11.43, 2.233, 8.21], [11.328, 12.092, 8.585], [0.801, 10.524, 6.868], [1.263, 0.863, 7.66], [12.219, 9.385, 4.582], [9.813, 11.222, 5.644], [7.955, 9.577, 4.991], [9.54, 9.192, 7.246]], "Si": [[0.596, 4.421, 10.327], [5.591, 7.298, 6.933], [12.014, 0.828, 7.633], [7.126, 11.161, 7.665], [10.724, 12.021, 1.459], [1.791, 8.262, 11.154], [8.84, 1.031, 11.268], [5.39, 5.084, 11.214], [4.978, 0.392, 5.566], [0.855, 3.925, 6.372], [0.376, 3.58, 4.147], [9.043, 4.67, 12.145], [9.282, 4.259, 9.827], [9.081, 4.584, 4.09], [9.939, 0.99, 3.199], [10.839, 9.299, 10.275], [5.131, 5.862, 5.13], [11.007, 0.835, 11.842], [8.708, 10.225, 6.283], [2.542, 8.746, 2.663], [11.169, 7.596, 2.032], [8.483, 6.887, 12.301], [3.336, 3.737, 1.744], [7.224, 1.683, 0.421], [10.689, 3.198, 3.118], [10.142, 0.412, 5.467], [0.452, 11.147, 1.774], [3.583, 5.586, 0.236], [3.538, 10.309, 1.255], [1.471, 6.038, 11.808], [11.014, 4.103, 0.995], [4.669, 0.342, 10.161], [0.234, 9.171, 2.971], [2.075, 2.138, 0.444], [2.836, 6.287, 4.796], [0.465, 8.617, 9.325], [5.697, 8.826, 10.717], [2.121, 2.27, 7.319], [7.823, 7.093, 2.183], [3.738, 10.801, 8.829], [6.204, 1.818, 9.071], [11.49, 11.629, 10.196], [6.833, 3.904, 0.224], [9.045, 8.78, 8.788], [0.172, 5.867, 1.356], [5.341, 9.088, 0.581], [12.327, 2.806, 12.0], [7.474, 7.056, 8.428], [9.535, 6.934, 3.75], [6.799, 6.857, 10.671], [5.693, 0.027, 12.258], [2.784, 8.605, 4.94], [0.661, 9.135, 5.968], [8.779, 1.772, 6.821], [2.673, 1.381, 10.718], [9.275, 3.989, 6.339], [4.14, 7.341, 1.625], [5.443, 3.614, 5.591], [2.175, 2.263, 3.632], [3.583, 2.189, 5.506], [10.161, 8.506, 0.037], [1.397, 11.761, 10.427], [8.589, 2.013, 9.225], [5.665, 4.127, 2.217], [2.113, 0.52, 2.097], [1.732, 5.113, 3.003], [5.881, 3.779, 7.887], [5.996, 12.131, 3.597], [7.22, 9.29, 1.968], [4.951, 10.882, 6.902], [7.353, 10.169, 9.736], [4.397, 12.321, 1.864], [5.761, 6.316, 2.932], [6.596, 9.888, 4.088], [2.443, 3.29, 9.374], [7.645, 1.249, 2.786], [7.043, 3.249, 3.863], [7.788, 11.389, 11.641], [1.884, 5.961, 6.889], [1.662, 10.355, 12.276], [0.03, 7.243, 7.52], [9.048, 10.376, 0.925], [11.266, 5.402, 9.04], [6.678, 0.939, 7.009], [3.696, 6.761, 8.245], [7.941, 4.891, 8.028], [3.631, 8.605, 9.745], [4.942, 9.062, 5.569], [1.537, 10.466, 8.383], [4.279, 4.721, 9.225], [11.291, 3.743, 7.487]]}}, "run_times": ["melt and quenches on learned NEPs in LAMMPS, and an anneal on PET-MAD-S 1.6, 6 runs (100 atoms): 3,847 to 5,783 s each on 4 vCPUs (AMD EPYC).", "r²SCAN+rVV10 relaxation in VASP, 6 runs (100 atoms): 379 to 1,628 s each on 16 vCPUs (AMD EPYC, Intel Xeon).", "r²SCAN response to a field in VASP (100 atoms): 2,830 s on 16 vCPUs (AMD EPYC).", "r²SCAN+rVV10 force constants in VASP (100 atoms): 1,842 s on 16 vCPUs (AMD EPYC).", "r²SCAN+rVV10 elastic constants in VASP, 6 runs (100 atoms): 946 to 4,156 s each on 16 vCPUs (AMD EPYC, Intel Xeon).", "HSE06 levels in VASP, 4 runs (100 atoms): 113 to 940 s each on 16 vCPUs (AMD EPYC, Intel Xeon).", "r²SCAN optical spectrum in VASP, 4 runs (100 atoms): 580 to 1,280 s each on 16 vCPUs (AMD EPYC, Intel Xeon).", "r²SCAN response to a field in VASP, with no result, 3 runs: 105 to 154 s each on 16 vCPUs (AMD EPYC)."]}